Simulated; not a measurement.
{"formula": "InGaN2", "space_group": "I-42d", "property": "point defect", "of": {"defect": "Ce on In's site"}, "method": {"name": "r²SCAN supercell at one k-point, searched from several starting structures in PBEsol, relaxed in VASP, given its energies by single points in our DFT code, corrected for its size, and set against HSE06's band edges", "program": "VASP 6.6.1 for the supercells' structures, with our DFT code for their energies, our DFT code for the band edges and the permittivity, and pydefect 0.10.1 for the correction", "known_error": "Levels of a 4f shell weren't checked against measurement, but in r²SCAN Eu's lay 1.1 and 2.9 eV nearer the valence band, in two crystals, than an empirical model of spectra puts them; formation energies were 0.5 eV off for Schottky and Frenkel pairs, nearly all in halides, and a like calculation of neutral oxygen vacancies was 0.8 eV off. All those tests but the oxygen vacancies' had VASP's energies for the supercells, and not our DFT code's. The cells weren't relaxed again in our DFT code, which would usually change the energies only slightly. A capture's relaxation and emission peak are more sensitive to that."}, "notes": ["Those differ slightly, which adds to the error of any difference between the runs, and can by itself fail a check.", "Charges from +1 to −1 were calculated, in a supercell of 64 atoms whose images lie 9.5 Å apart. There, at one mean-value k-point, away from Γ, VASP relaxed ten defect structures with PBEsol, and then, with r²SCAN, the best at each charge that the defect held. A relaxation stops, often at its first step in the second functional, once it is predicted to gain under 4 meV more in the first or 8 meV in the second, and that gain is counted. One that runs out of steps may have up to 50 meV left. The size correction (after Kumagai and Oba) uses a static permittivity of 12.0 to 12.3 by axis.", "Only the nearest neighbours are listed, so longer bonds may be left out."], "caution": "Some of these results are doubtful; see the notes after them.", "structure": {"cell": {"a": 4.771, "c": 9.364}, "sites": [["In", "4a", 0, 0, 0], ["Ga", "4b", 0, 0, 0.5], ["N", "8d", 0.2863, 0.25, 0.125]], "relaxed_in": "r²SCAN", "starting_structure": "a calculated one from the Alexandria database"}, "values": {"host_band_gap_eV": 1.5, "stable_charges": [1, 0], "further_charges_may_be_stable": true, "transition_levels": [{"charges": "+1/0", "above_valence_band_eV": 1.33, "below_conduction_band_eV": 0.17, "kind": "electron localised at the defect"}], "formation_energy_with_fermi_level_at_valence_band_top_eV": {"+1": -0.36, "0": 0.96}, "formation_energy_with_fermi_level_in_mid_gap_eV": 0.39, "growth_for_these_energies": {"chemical_potentials_from_elements_at_0_K_eV": {"Ce": -3.43, "In": 0.0}, "in_equilibrium_with": ["the phases into which the crystal would decompose, in its place", "elemental In", "solid InN from the Materials Project", "solid Ce₃N₄ (structure by analogy)"]}, "unpaired_electrons": {"+1": 0, "0": 1}, "capture_of_a_carrier": {"charge_before": 0, "captures": "hole", "zero_phonon_line_eV": 1.33, "relaxation_energy_eV": 0.29, "mean_phonon_energy_meV": 69, "huang_rhys_factor": 4.2, "classical_barrier_to_nonradiative_capture_eV": 0.93, "emission_peak_if_radiative_eV": 1.04, "emission_width_at_300_K_eV": 0.36}}, "ground_state": {"method": "r²SCAN", "program": "our DFT code", "energy_above_hull_meV_per_atom": 33, "magnetic_order": "none"}, "notes_on_the_results": {"notes": ["Aligned by the mean electrostatic potential, HSE06's valence-band top lies 0.52 eV below r²SCAN's, and its conduction-band bottom 0.20 eV above r²SCAN's, whose gap is 0.78 eV with the supercell's settings. Unless it is said below, a deep level stays put while those edges move, so its depth changes by that edge's shift.", "The formation energies and levels are from single points in our DFT code with r²SCAN, at the same k-point, on the structures that VASP relaxed: the perfect cell's and the defect's at charges of +1, 0 and −1, and also as the trapped electron distorts it. The elements' energies are our DFT code's too, as the chemical potentials are. The structures, the spins, the orbitals that decide which states count and the relaxation that follows a capture are VASP's. So are r²SCAN's own gap and band edges above.", "At the level (+1/0) the electron is localised on a single Ce (one with 4 N neighbours). Its energy is taken from the orbital that it fills, in the distorted cell with that orbital empty, since r²SCAN would spread it out, and moves with the conduction-band bottom from r²SCAN to HSE06. It isn't known whether the defect can turn negative, since no starting structure put a second electron into the first one's distortion.", "At a charge of +1, it has 4 N at 2.24 Å, where In had 4 N at 2.16 Å. At a charge of 0 the defect has the localised electron. 98% of its orbital is on one Ce. The Ce's 4 bonds to N, of 2.24 Å, lengthen by 0.05 Å.", "By these energies the crystal can't form from N₂ at 1000 K and 1 bar (−1.03 eV for N), so, of the growths that its competing phases allow, the one that needs the least of that gas is taken, whether or not it is the best. These energies put the crystal 33 meV per atom above its competing phases of other formulas, so it is taken as level with them, which narrows the chemical potentials' range or fixes them.", "At a charge of 0 the defect can capture a hole from the valence-band top, which frees 1.33 eV. The atoms then move, by 0.6 amu^½ Å in mass-weighted distance, and give 0.29 eV to phonons, so the emission peaks at 1.04 eV. Of that relaxation, 0.12 eV is the correction for the cell's size, mostly for the ions' polarisation beyond it. The motion and its forces are only those within the cell. By the forces that set off that motion, the phonons' mean energy is 69 meV, and so the Huang–Rhys factor is 4.2. That makes the band 0.33 eV wide at half its height in the cold, and 0.36 eV at 300 K. The two states' parabolas cross 0.93 eV up, which is the classical barrier to capture without light. Any error in HSE06's gap passes into these energies. Stiff modes rule the phonons' mean energy, so the Huang–Rhys factor is a lower bound. This isn't the light of a transition within Ce's own d or f shells, which wasn't calculated. In our tests in GaN, this method's emission peaks were 0.15 to 0.9 eV too low.", "Where Ce has a partly filled d or f shell, its levels are less sure, since r²SCAN misplaces such a shell. Spin–orbit coupling is left out, though it is strong in the f shell of Ce. At a charge of −1 the extra electrons spread widely from each of the search's usual starting structures that settled in PBEsol, whose conduction band lies too low. So three distorted starting structures were relaxed again at a k-point where that band lies 1.04 eV higher. None gave a settled structure with those electrons localised in the gap. A DX centre isn't ruled out.", "With the Fermi level less than 0.36 eV above the valence-band top its energy is below zero, so it would form until it had pushed the Fermi level back.", "The remaining notes are on the crystal's structure and ground state.", "At its size, the gap in r²SCAN is typically 20 to 40% too narrow, by our tests, and can be under half the real one."]}, "run_times": {"this_property": ["Our DFT code, r²SCAN single point (8 atoms, 5×5×5 k-mesh): 7 s on 4 vCPUs (AMD EPYC).", "Our DFT code, HSE06 single point (8 atoms, 147 k-points): 8.5 min on 16 vCPUs (AMD EPYC).", "Our DFT code, r²SCAN single point with band energies (8 atoms, 6×6×6 k-mesh, bands at 4 k-points): 8 s on 4 vCPUs (AMD EPYC).", "Our DFT code, r²SCAN DFPT Γ-point phonons, permittivity and Born charges with their ground state (8 atoms, 400 k-points, further k-points of its own for the field's response): 30 s on 16 vCPUs (AMD EPYC).", "pydefect, finite-size charge corrections, 16 runs: 2 to 3 s each on 4 vCPUs (AMD EPYC), summing to 45 s.", "Our DFT code, r²SCAN single point, 4 runs (64 atoms, 1 k-point): from 24 s to 2.2 min (charged cell) on 4 vCPUs (Intel Xeon), summing to 5.6 min.", "Our DFT code, r²SCAN single point (64 atoms, 1 k-point, spin-polarised): 5.4 min on 16 vCPUs (Intel Xeon).", "Our DFT code, r²SCAN single point with band energies (8 atoms, 6×6×6 k-mesh, bands at 18 k-points): 27 s on 4 vCPUs (Intel Xeon).", "Its runs, timed or not, include those on the perfect crystal, and any on an element, but not those behind its hull of competing phases."]}}